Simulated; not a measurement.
{"formula": "Cu2ZnSiTeSe3", "space_group": "Cm", "property": "Seebeck coefficient against doping and temperature", "of": {"carriers": "electrons"}, "method": {"name": "Boltzmann equation at a constant relaxation time, on r²SCAN's bands with spin–orbit coupling", "program": "The DFT code and BoltzTraP2 26.3.1", "known_error": "In our tests on 18 doped crystals with gaps under 1 eV in r²SCAN, it missed 76 measured coefficients by 24 μV/K in the median, and nine in ten by under 100."}, "notes": ["BoltzTraP2 interpolated the bands from 532 k-points that symmetry leaves distinct, and misses further points near the edges by about 1 meV.", "Each mass is that of one parabolic band with as many electrons and the same conductivity or Seebeck coefficient. Those are of the electrons alone, and count the undoped crystal's own among them.", "The values without an axis are for grains of all orientations side by side. In so low a symmetry the axes are the conductivity's principal ones, which are found anew at each doping and temperature.", "While one sign of carrier conducts, the coefficient depends on how the relaxation time changes with energy, and not on its length. The second set of values has scattering in proportion to the density of states, which in doped crystals missed measurements by more, nearly always falling short, and sometimes had the wrong sign.", "Doping only moves the Fermi level in the static crystal's bands, which is crude at 10²¹ per cm³. Phonon drag and polarons are left out, and whether the crystal can be so doped or so heated isn't calculated.", "The remaining notes are on the crystal's structure and ground state.", "r²SCAN puts Cu's and Ag's filled d levels too high, so such a compound's gap is typically 0.6 to 1.1 eV too narrow, and can close."], "caution": "Some of these results are doubtful; see the notes after them.", "structure": {"cell": {"a": 8.013, "b": 7.932, "c": 6.888, "beta": 124.97}, "sites": [["Cu", "4b", 0, 0.2351, 0], ["Zn", "2a", 0.4957, 0, 0.4789], ["Si", "2a", 0.9779, 0, 0.4797], ["Te", "2a", 0.3614, 0, 0.7488], ["Se", "2a", 0.873, 0, 0.7303], ["Se", "4b", 0.3649, 0.264, 0.2343]], "relaxed_in": "r²SCAN", "starting_structure": "a calculated one from the Open Quantum Materials Database"}, "values": {"net_doping_per_cm3": [1e+18, 1e+19, 1e+20, 1e+21], "seebeck_coefficient_microvolt_per_K": {"300 K": [-255, -126, -51, null], "600 K": [-398, -225, -102, null], "900 K": [-354, -297, -151, null]}, "seebeck_coefficient_with_scattering_by_density_of_states_microvolt_per_K": {"300 K": [-171, -25, -17, null], "600 K": [-278, -105, -31, null], "900 K": [-316, -172, -51, null]}, "seebeck_coefficient_by_axis_microvolt_per_K": {"best conducting": {"300 K": [-262, -136, -56, null], "600 K": [-411, -237, -110, null], "900 K": [-327, -310, -161, null]}, "second": {"300 K": [-253, -122, -48, null], "600 K": [-391, -218, -96, null], "900 K": [-363, -288, -141, null]}, "third": {"300 K": [-249, -119, -45, null], "600 K": [-387, -213, -94, null], "900 K": [-393, -286, -143, null]}}, "conductivity_over_relaxation_time_1e18_per_ohm_m_s": {"300 K": [0.19, 1.6, 10, null], "600 K": [0.14, 1.3, 9.9, null], "900 K": [0.19, 1.1, 9.2, null]}, "conductivity_over_relaxation_time_by_axis_1e18_per_ohm_m_s": {"best conducting": {"300 K": [0.22, 1.9, 14, null], "600 K": [0.18, 1.7, 14, null], "900 K": [0.26, 1.5, 13, null]}, "second": {"300 K": [0.18, 1.5, 8.9, null], "600 K": [0.13, 1.2, 8.4, null], "900 K": [0.17, 0.99, 7.7, null]}, "third": {"300 K": [0.17, 1.3, 7.8, null], "600 K": [0.12, 1.1, 7.3, null], "900 K": [0.15, 0.89, 6.7, null]}}, "undoped_seebeck_coefficient_microvolt_per_K": {"600 K": -341, "900 K": -243}, "undoped_seebeck_coefficient_with_scattering_by_density_of_states_microvolt_per_K": {"600 K": -519, "900 K": -348}, "undoped_seebeck_coefficient_by_axis_microvolt_per_K": {"best conducting": {"600 K": -206, "900 K": -169}, "second": {"600 K": -388, "900 K": -273}, "third": {"600 K": -542, "900 K": -356}}, "undoped_conductivity_over_relaxation_time_1e18_per_ohm_m_s": {"600 K": 0.0077, "900 K": 0.13}, "undoped_conductivity_over_relaxation_time_by_axis_1e18_per_ohm_m_s": {"best conducting": {"600 K": 0.011, "900 K": 0.18}, "second": {"600 K": 0.0068, "900 K": 0.11}, "third": {"600 K": 0.0056, "900 K": 0.09}}, "undoped_carriers_of_each_sign_per_cm3": {"600 K": 4.1e+16, "900 K": 8.6e+17}, "fermi_level_above_the_conduction_band_bottom_eV": {"300 K": [0.0, 0.09, 0.26, null], "600 K": [-0.09, 0.05, 0.24, null], "900 K": [-0.18, -0.02, 0.21, null]}, "conductivity_mass_in_electron_masses": {"300 K": [0.15, 0.18, 0.27, null], "600 K": [0.2, 0.21, 0.29, null], "900 K": [0.24, 0.25, 0.31, null]}, "seebeck_mass_in_electron_masses": {"300 K": [0.15, 0.22, 0.37, null], "600 K": [0.24, 0.28, 0.4, null], "900 K": [0.32, 0.34, 0.44, null]}, "highest_power_factor_over_relaxation_time_1e10_W_per_m_K2_s": {"300 K": 3.6, "600 K": 14, "900 K": 28}, "doping_at_that_power_factor_per_cm3": {"300 K": 5e+20, "600 K": 5e+20, "900 K": 6e+20}, "seebeck_coefficient_at_that_power_factor_microvolt_per_K": {"300 K": -32, "600 K": -62, "900 K": -86}, "with_a_coefficient_of_at_least_100_microvolt_per_K": {"highest_power_factor_over_relaxation_time_1e10_W_per_m_K2_s": {"300 K": 2.9, "600 K": 10, "900 K": 27}, "doping_at_that_power_factor_per_cm3": {"300 K": 2e+19, "600 K": 1e+20, "900 K": 4e+20}, "seebeck_coefficient_at_that_power_factor_microvolt_per_K": {"300 K": -101, "600 K": -101, "900 K": -100}}, "gap_of_these_bands_eV": 0.63}, "ground_state": {"method": "r²SCAN", "program": "dft", "energy_above_hull_meV_per_atom": 30, "magnetic_order": "none"}, "notes_on_the_results": {"notes": ["The undoped crystal's own electrons and holes change the coefficient by 10 μV/K or more up to 10¹⁸ per cm³ at 900 K, and the second set's often at heavier doping and lower temperature too. Those values hang on the gap, and on giving electrons and holes the same relaxation time. r²SCAN usually makes a gap too narrow. HSE06 gives these bands a gap of 1.27 eV.", "The bands have a gap of 0.63 eV, against a gap of 0.67 eV without spin–orbit coupling.", "Within 0.3 eV of their bottom, the conduction bands have minima at Γ (one valley) and at the zone-boundary point k = (0, 1, 0) (one valley, 0.10 eV higher). Here k is in the reciprocal axes of the conventional cell. Valleys with a barrier of under 15 meV between them count as one.", "The undoped values hang on the gap, and the coefficient above all on the assumption that electrons and holes have the same relaxation time. At 600 K they hold only for a perfect crystal, since a real one's defects can outnumber so few carriers. At 300 K the gap is too wide for the sums to give them.", "A null Seebeck coefficient at one doping is where the Fermi level would lie over 0.5 eV beyond the gap, which wasn't calculated.", "The highest power factor is sought among the dopings of 10¹⁷ to 10²¹ per cm³ that give the coefficient the carriers' own sign, and leave the Fermi level within 0.5 eV of the gap. At 300, 600 and 900 K it is still rising at one of those limits. At 300, 600 and 900 K its coefficient is under 100 μV/K in size, so the carriers' own conduction of heat would leave a poor thermoelectric."]}, "run_times": {"this_property": ["r²SCAN+SOC single point with band energies, 4 runs (8 atoms, 5×5×5 k-mesh): from 29 s (bands at 43 k-points) to 61 s (bands at 229 k-points) on 16 vCPUs (AMD EPYC), summing to 3.2 min.", "BoltzTraP2, band interpolation and Boltzmann transport (8 atoms, 10 bands, 532 irreducible k-points): 39 s on 4 vCPUs (AMD EPYC).", "BoltzTraP2, band interpolation and search for valleys (8 atoms, 10 bands, 532 irreducible k-points): 27 s on 4 vCPUs (AMD EPYC).", "Together these used 56 vCPU-minutes."]}}